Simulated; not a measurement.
{"formula": "MgRuIrSi", "space_group": "F-43m", "property": "relaxed structure and formation energy", "method": {"name": "r²SCAN", "program": "our DFT code", "known_error": "On alloys and other crystals with few anions or none in our tests, it missed measured formation enthalpies by 0.05 eV per atom and volumes by 1.5% on average. Its competing phases and elements may have used any of our builds. Put on one zero, their energies agreed within 0.13 meV per atom in nine of ten, but about one magnetic run in fifty ended in another state."}, "notes": ["A learned potential took the relaxation's first steps, and DFT finished it. No distortion of lower symmetry was looked for, except any that an order of spins or orbitals brings, so the crystal may be unstable against one.", "The values with spin–orbit coupling rest on a further run, with no atom moved. All the others leave it out. In our tests on six compounds, our DFT code and VASP differed by 0.01 eV per atom on average in the coupling's effect on the formation energy.", "The hull is built from a list of measured and predicted phases of these elements, in the same method. Most of those were relaxed by a learned potential and then loosely by DFT, which in a few left the potential's cell as it was.", "In our tests the cohesive energies of 22 transition metals missed by 0.4 eV per atom on average, and a compound carries its elements' errors in proportion.", "The states at the Fermi level are averaged over about 0.1 eV.", "Our list of phases has no other structure of this formula, so none was compared."], "values": {"formation_energy_eV_per_atom": -0.558, "energy_above_hull_meV_per_atom": 21, "cohesive_energy_eV_per_atom": 5.51, "band_gap_eV": 0.0, "states_at_fermi_level_per_eV_per_atom": 0.3, "unenhanced_sommerfeld_coefficient_mJ_per_K2_per_mol_of_atoms": 0.7, "density_g_per_cm3": 10.87, "volume_Å3_per_atom": 13.2, "magnetic_order": "none", "formation_energy_with_spin_orbit_eV_per_atom": -0.543, "band_gap_with_spin_orbit_eV": 0.0, "states_at_fermi_level_with_spin_orbit_per_eV_per_atom": 0.33, "dimensions_of_bonding": 3, "is_polar": false, "nearest_neighbours_Å": {"Mg–Ir": 2.58, "Mg–Ru": 2.58, "Ru–Si": 2.58}, "neighbours": {"Mg": "4 Ru at 2.58 Å, 4 Ir at 2.58 Å and 6 Si at 2.98 Å", "Ru": "4 Si at 2.58 Å, 4 Mg at 2.58 Å and 6 Ir at 2.98 Å", "Ir": "4 Mg at 2.58 Å, 4 Si at 2.58 Å and 6 Ru at 2.98 Å", "Si": "4 Ru at 2.58 Å, 4 Ir at 2.58 Å and 6 Mg at 2.98 Å"}, "lowest_mixture_of_other_formulas": [{"formula": "Mg2Ir2Si", "space_group": "C2/m", "share_of_atoms": 0.417, "formation_energy_eV_per_atom": -0.639, "structure_is_from": "our own calculations"}, {"formula": "MgRu6Si5", "space_group": "Immm", "share_of_atoms": 0.333, "formation_energy_eV_per_atom": -0.632, "structure_is_from": "Alexandria"}, {"formula": "Mg2Ir3Si", "space_group": "Cmmm", "share_of_atoms": 0.167, "formation_energy_eV_per_atom": -0.611, "structure_is_by_analogy": true}, {"formula": "Ru", "share_of_atoms": 0.083}], "energy_above_that_mixture_meV_per_atom": 21}, "structure": {"cell": {"a": 5.955}, "sites": [["Mg", "4a", 0, 0, 0], ["Ru", "4c", 0.25, 0.25, 0.25], ["Ir", "4d", 0.75, 0.75, 0.75], ["Si", "4b", 0.5, 0.5, 0.5]], "relaxed_in": "r²SCAN", "before_relaxation": {"source": "a calculated one from the Alexandria database", "space_group": "F-43m", "cell": {"a": 6.009}, "sites": [["Mg", "4a", 0, 0, 0], ["Ru", "4c", 0.25, 0.25, 0.25], ["Ir", "4d", 0.75, 0.75, 0.75], ["Si", "4b", 0.5, 0.5, 0.5]]}}, "notes_on_the_results": {"notes": ["The formation energy is relative to hcp Mg, hcp Ru, fcc Ir and diamond Si.", "No lower state came from starting with parallel spins."]}, "run_times": {"relaxation_and_ground_state": ["The learned potential PET-MAD, first guess at the structure, which DFT may not use (4 atoms): 11 s on 4 vCPUs (AMD EPYC).", "Our DFT code, r²SCAN single point, 4 runs (4 atoms): from 4 s (9×9×9 k-mesh, light settings) to 6 s (9×9×9 k-mesh, spin-polarised, light settings) on 4 vCPUs (AMD EPYC), summing to 22 s.", "Our DFT code, r²SCAN relaxation, 2 runs (4 atoms, 4 steps): 8 s (9×9×9 k-mesh) and 13 s (16×16×16 k-mesh) on 4 vCPUs (AMD EPYC).", "Our DFT code, r²SCAN single point with band energies (4 atoms, 1,024 k-points, bands at 145 k-points): 8 s on 4 vCPUs (AMD EPYC).", "Our DFT code, r²SCAN single point with density of states (4 atoms, 14×14×14 k-mesh): 13 s on 4 vCPUs (AMD EPYC).", "Our DFT code, r²SCAN+SOC single point with density of states (4 atoms, 14×14×14 k-mesh): 15 s on 16 vCPUs (AMD EPYC).", "Together these used 9.0 vCPU-minutes."]}}